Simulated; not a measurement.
{"formula": "MoCrGaC", "space_group": "P-6m2", "property": "magnetic ordering temperature, exchange couplings and magnons", "method": {"name": "r²SCAN linear response, with a classical Monte Carlo", "program": "The DFT code and UppASD 6.0.2"}, "notes": ["The spins are turned slightly, with all the electrons free to relax, and the energy is mapped on E = −Σ J e·e over pairs of unit vectors, so a positive J favours parallel spins.", "The Curie–Weiss temperature is much rougher than an ordering temperature, and can have the wrong sign where couplings compete.", "A coupling's neighbours are the number of such pairs that an atom of its first site has, on average.", "The remaining notes are on the crystal's structure and ground state.", "r²SCAN puts the magnetic metals Cr, Fe and Co too low in energy beside many of their compounds, so one that has been made can seem unstable, most of all where that element is among its competing phases.", "r²SCAN can give a metal moments that are too large, or that the real one lacks, and can choose the wrong order."], "caution": "Some of these results are doubtful; see the notes after them.", "values": {"curie_temperature_K": 269, "mean_field_temperature_K": 754, "curie_weiss_temperature_K": 754, "model_keeps_the_order": true, "magnon_bandwidth_meV": 419, "mean_spins_with_what_they_induce_μB": {"Cr": 2.08}, "chief_couplings": [{"pair": "Cr–Cr", "distance_Å": 2.99, "neighbours": 6, "J_meV": 25.5}, {"pair": "Cr–Cr", "distance_Å": 4.13, "neighbours": 1, "J_meV": 119.7}, {"pair": "Cr–Cr", "distance_Å": 5.1, "neighbours": 6, "J_meV": -9.2}, {"pair": "Cr–Cr", "distance_Å": 5.98, "neighbours": 6, "J_meV": -1.6}, {"pair": "Cr–Cr", "distance_Å": 7.27, "neighbours": 6, "J_meV": -4.5}, {"pair": "Cr–Cr", "distance_Å": 7.91, "neighbours": 12, "J_meV": -1.5}, {"pair": "Cr–Cr", "distance_Å": 10.63, "neighbours": 6, "J_meV": 1.0}]}, "structure": {"cell": {"a": 2.991, "c": 12.916}, "sites": [["Mo", "2g", 0, 0, 0.3347], ["Cr", "2h", "1/3", "2/3", 0.16], ["Ga", "1a", 0, 0, 0], ["Ga", "1d", "1/3", "2/3", 0.5], ["C", "2i", "2/3", "1/3", 0.2382]], "relaxed_in": "r²SCAN", "starting_structure": "a calculated one, made by putting other elements into a structure from the Materials Project or the Crystallography Open Database and relaxing it with the learned potential PET-OMat"}, "ground_state": {"method": "r²SCAN", "program": "dft", "energy_above_hull_meV_per_atom": 10, "magnetic_order": "ferromagnetic", "kind_of_order_is_decided_in_this_method": false}, "notes_on_the_results": {"notes": ["In this calculation it is a metal.", "All of one atom's couplings add up to: Cr +195 meV. The model fades them out between 12 and 24 Å, and each sum is of the faded ones, though the chief couplings are given whole.", "In the model this order is stable against every small turn, so no spiral, canting or other order lies lower. But the DFT code, with all the couplings that its k-mesh gives and none faded out, warned that the order is unstable. So it is doubtful that the order holds, though the model keeps it.", "Couplings that oppose this order cancel 42% of those that favour it. The Monte Carlo's figure is sensitive to errors in that share.", "The magnons are from linear spin-wave theory without anisotropy, and the stiffness D of ħω = Dq² is 301 meV Å², the geometric mean of three principal values that run from 190 to 380. That is an exchange stiffness A of 5.0 pJ/m. But the long waves depend too much on distant couplings for that to be given as a value. The higher magnons would be broadened by the electrons' spin flips.", "The response is on a k-mesh of 1,156 points, with a smearing of 0.1 eV.", "A metal's distant couplings converge slowly. In our test on 142 metals of up to 16 atoms, by the force theorem, a k-mesh 1.5 times as fine, with the couplings faded out by 36 Å, changed the mean-field temperature by a median 1%. It changed those stiffnesses and magnon speeds that we would give as values by a median 3%, and one in ten by over 14%, and it reversed the order's stability against small turns in 9 of the metals.", "The remaining notes are on the crystal's structure and ground state.", "The magnetic order is undecided, since the lowest states are too close to rank with confidence."]}, "run_times": {"this_property": ["r²SCAN single point (8 atoms, 243 k-points, spin-polarised, light settings): 14 s on 4 vCPUs (Intel Xeon).", "r²SCAN single point with exchange couplings (8 atoms, 1,156 k-points, spin-polarised): 4.7 min on 8 vCPUs (Intel Xeon).", "UppASD, classical Heisenberg Monte Carlo temperature scan with the model's ground state and spin waves (2 spins and 1,146 couplings per cell, supercells of some thousands of spins): 5.2 min on 4 vCPUs (AMD EPYC).", "Together these used 59 vCPU-minutes."]}}